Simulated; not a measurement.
{"formula": "Ba3Tm2O5Cl2", "space_group": "I4/mmm", "property": "Bader charges", "method": {"name": "r²SCAN, with Bader's analysis of the density", "program": "our DFT code", "known_error": "In our tests on ten compounds of lanthanides with 4f in the core, our DFT code's charge on the lanthanide was 0.03 to 0.08 e higher than VASP's, and no other element's differed by more."}, "notes": ["A Bader charge is not an oxidation state: in a salt it's usually smaller, and in an alloy it also counts how the atoms share the space.", "Our own script averages the atoms' charges, and gives any maximum of the density on a bond between two like atoms of a non-metal or metalloid to those atoms.", "The remaining notes are on the crystal's structure and ground state.", "Tm is calculated as trivalent, with its 4f electrons held in the core, so their moment and levels are left out. Its PAW file is pslibrary's, regenerated with an added f projector that was set by agreement with VASP.", "Tm's empty 4f level may really lie below the conduction band, and narrow the gap.", "The gap in r²SCAN is usually too narrow, unless a real 4f level lies inside it."], "values": {"mean_charges_e": {"Ba": 1.56, "Tm": 2.11, "O": -1.45, "Cl": -0.82}, "mean_basin_volumes_Å3": {"Ba": 24.6, "Tm": 12.3, "O": 15.3, "Cl": 30.6}}, "structure": {"cell": {"a": 4.365, "c": 24.783}, "sites": [["Ba", "2a", 0, 0, 0], ["Ba", "4e", 0, 0, 0.1609], ["Tm", "4e", 0, 0, 0.4159], ["O", "2b", 0, 0, 0.5], ["O", "8g", 0, 0.5, 0.0949], ["Cl", "4e", 0, 0, 0.2958]], "relaxed_in": "r²SCAN", "starting_structure": "a calculated one from the Open Quantum Materials Database"}, "ground_state": {"method": "r²SCAN", "program": "our DFT code", "energy_above_hull_meV_per_atom": 0, "magnetic_order_without_4f_moments": "none"}, "run_times": {"this_property": ["Our DFT code, r²SCAN single point with Bader charges (12 atoms, 144 k-points): 14 s on 4 vCPUs (AMD EPYC)."]}}